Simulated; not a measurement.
{"formula": "Y2TiPd9", "space_group": "P4/mmm", "property": "relaxed structure and formation energy", "method": {"name": "r²SCAN", "program": "dft", "known_error": "On alloys and other crystals with few anions or none in our tests, it missed measured formation enthalpies by 0.05 eV per atom and volumes by 1.5% on average. Its competing phases and elements may have used any of our builds. Put on one zero, their energies agreed within 0.13 meV per atom in nine of ten, but about one magnetic run in fifty ended in another state."}, "notes": ["A learned potential took the relaxation's first steps, and DFT finished it. No distortion of lower symmetry was looked for, except any that an order of spins or orbitals brings, so the crystal may be unstable against one.", "The hull is built from a list of measured and predicted phases of these elements, in the same method. Most of those were relaxed by a learned potential and then loosely by DFT, which in a few left the potential's cell as it was.", "In our tests the cohesive energies of 22 transition metals missed by 0.4 eV per atom on average, and a compound carries its elements' errors in proportion.", "The states at the Fermi level are averaged over about 0.1 eV.", "A label such as Pd1 counts that element's sites, in the structure's order.", "The formation energy is relative to hcp Y (ferromagnetic in r²SCAN, unlike the real metal; the moments lower that metal by about 40 meV per Y atom), ω-Ti (lower in r²SCAN than its usual form) and fcc Pd (ferromagnetic in r²SCAN, unlike the real metal; the moments lower that metal by about 10 meV per Pd atom).", "Our list of phases has no other structure of this formula, so none was compared."], "values": {"formation_energy_eV_per_atom": -0.806, "energy_above_hull_meV_per_atom": 3, "cohesive_energy_eV_per_atom": 4.96, "band_gap_eV": 0.0, "states_at_fermi_level_per_eV_per_atom": 0.32, "unenhanced_sommerfeld_coefficient_mJ_per_K2_per_mol_of_atoms": 0.76, "density_g_per_cm3": 10.02, "volume_Å3_per_atom": 16.35, "magnetic_order": "none", "dimensions_of_bonding": 3, "is_polar": false, "nearest_neighbours_Å": {"Pd–Pd": 2.72, "Ti–Pd": 2.72, "Y–Pd": 2.85}, "neighbours": {"Y": "12 Pd (4 at 2.85, 4 at 2.88 and 4 at 2.94 Å) [cuboctahedron]", "Ti": "12 Pd (8 at 2.72 and 4 at 2.85 Å) [cuboctahedron]", "Pd1": "8 Pd at 2.72 Å and 4 Ti at 2.85 Å [cuboctahedron]", "Pd2": "8 Pd (4 at 2.85 and 4 at 2.91 Å) and 4 Y at 2.88 Å [cuboctahedron]", "Pd3": "4 Y at 2.85 Å and 8 Pd (4 at 2.91 and 4 at 2.92 Å) [cuboctahedron]", "Pd4": "2 Ti at 2.72 Å, 8 Pd (2 at 2.72, 4 at 2.85 and 2 at 2.92 Å) and 2 Y at 2.94 Å [cuboctahedron]"}, "shortest_distances_of_other_pairs_Å": {"Y–Ti": 3.97}, "lowest_mixture_of_other_formulas": [{"formula": "YTiPd6", "space_group": "P4/mmm", "share_of_atoms": 0.667, "formation_energy_eV_per_atom": -0.772, "structure_is_from": "Alexandria"}, {"formula": "YPd3", "space_group": "Pm-3m", "share_of_atoms": 0.333, "formation_energy_eV_per_atom": -0.883, "structure_is_from": "the Materials Project"}], "energy_above_that_mixture_meV_per_atom": 3}, "structure": {"cell": {"a": 4.032, "c": 12.066}, "sites": [["Y", "2g", 0, 0, 0.3291], ["Ti", "1a", 0, 0, 0], ["Pd", "1c", 0.5, 0.5, 0], ["Pd", "2e", 0, 0.5, 0.5], ["Pd", "2h", 0.5, 0.5, 0.3265], ["Pd", "4i", 0, 0.5, 0.1519]], "relaxed_in": "r²SCAN", "before_relaxation": {"source": "a calculated one from the Alexandria database", "space_group": "P4/mmm", "cell": {"a": 4.065, "c": 12.194}, "sites": [["Y", "2g", 0, 0, 0.3284], ["Ti", "1a", 0, 0, 0], ["Pd", "1c", 0.5, 0.5, 0], ["Pd", "2e", 0, 0.5, 0.5], ["Pd", "2h", 0.5, 0.5, 0.3259], ["Pd", "4i", 0, 0.5, 0.1518]]}}, "notes_on_the_results": {"notes": ["No lower state came from starting with parallel or opposed spins."]}, "run_times": {"relaxation_and_ground_state": ["The learned potential PET-MAD, first guess at the structure, which DFT may not use (12 atoms): 11 s on 4 vCPUs (AMD EPYC).", "r²SCAN single point, 6 runs (12 atoms): from 10 s (144 k-points, light settings) to 22 s (432 k-points) on 4 vCPUs (AMD EPYC), summing to 96 s.", "r²SCAN single point, 3 runs (24 atoms, 72 k-points, spin-polarised, light settings): 13 to 19 s each on 16 vCPUs (AMD EPYC), summing to 47 s.", "r²SCAN relaxation, 2 runs (12 atoms, 4 steps): 12 s (243 k-points) and 13 s (432 k-points) on 16 vCPUs (AMD EPYC).", "r²SCAN single point with band energies (12 atoms, 256 k-points, bands at 115 k-points): 13 s on 16 vCPUs (AMD EPYC).", "Together these used 30 vCPU-minutes."]}}